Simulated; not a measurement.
{"formula": "Y2MnPt3Al4", "space_group": "P-4m2", "property": "magnetic ground state among collinear orders", "method": {"name": "r²SCAN", "program": "dft", "known_error": "On metals of V to Ni other than oxides and halides in our tests, it told rightly whether a magnet has a net moment or is an antiferromagnet in 82 of 96, made strong magnets' net moments 14% too large on average, and gave moments to 13 of 22 that have no magnetic order. Its competing phases and elements may have used any of our builds. Put on one zero, their energies agreed within 0.13 meV per atom in nine of ten, but about one magnetic run in fifty ended in another state."}, "notes": ["The moments are spins alone, and a site's is that within a sphere whose radius is about 0.4 of its atom's shortest bond.", "A label such as Pt2 counts that element's sites, in the structure's order.", "The values with spin–orbit coupling rest on a further run, with no atom moved and the spins started along c. All the others leave it out.", "Plain r²SCAN's moments in the antiferromagnetic metals that we tested were about right where the measured ones are large, but 1 to 2 μB too high where those are about 2 μB or less. Plain r²SCAN also gives moments, small or large, to many metals that have no magnetic order."], "caution": "Some of these results are doubtful; see the notes after them.", "structure": {"cell": {"a": 4.113, "c": 10.853}, "sites": [["Y", "2g", 0, 0.5, 0.2517], ["Mn", "1a", 0, 0, 0], ["Pt", "1b", 0.5, 0.5, 0], ["Pt", "2g", 0, 0.5, 0.6343], ["Al", "1c", 0.5, 0.5, 0.5], ["Al", "1d", 0, 0, 0.5], ["Al", "2g", 0, 0.5, 0.862]], "relaxed_in": "r²SCAN", "starting_structure": "a calculated one from the Alexandria database"}, "values": {"magnetic_order": "antiferromagnetic", "kind_of_order_is_decided_in_this_method": true, "net_moment_μB_per_formula_unit": 0.0, "site_moments_μB": {"Mn": [3.67, -3.67], "Pt2": [0.05, -0.05, 0.0]}, "with_spin_orbit": {"sizes_of_spin_moments_μB": {"Mn": 3.66}}, "without_it_on_the_same_k_points": {"sizes_of_spin_moments_μB": {"Mn": 3.67}}, "list_of_orders": [{"order": "the ground state's order (spins opposed in half of the Mn–Mn pairs at 4.14 Å and none at 10.73 Å)", "energy_meV_per_magnetic_atom": -115}, {"order": "spins opposed in half of the Mn–Mn pairs at 4.14 Å and all at 10.73 Å", "energy_meV_per_magnetic_atom": -94}, {"order": "spins opposed in none of the Mn–Mn pairs at 4.14 Å and all at 10.73 Å", "energy_meV_per_magnetic_atom": -17.5}, {"order": "parallel spins", "energy_meV_per_magnetic_atom": 0}, {"order": "spins opposed in all of the Mn–Mn pairs at 4.14 Å and all at 10.73 Å", "energy_meV_per_magnetic_atom": 55}]}, "ground_state": {"method": "r²SCAN", "program": "dft", "energy_above_hull_meV_per_atom": 35}, "notes_on_the_results": {"notes": ["By their coarse meshes of k-points, the list's energies can be several meV off.", "Spins are opposed in half of the Mn–Mn pairs at 4.11 Å and in all at 5.82 Å. The spins form alternating (100) layers, 4.1 Å apart.", "This is the lowest state found from six collinear starts. The list's distances and energies, per Mn, are from rougher runs with fewer k-points, on the structure relaxed from parallel spins. With the two compared states relaxed and with the full k-points, this state lies 124 meV per Mn below parallel spins. The list leaves out further states, from +73 up.", "In its magnetic order, a distortion strains the crystal by up to 2.2% and shifts atoms by up to 0.04 Å, which is averaged out in the structure that is given."]}}